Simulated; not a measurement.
{"formula": "La2Au15Sn2", "space_group": "R-3m", "property": "optical response and colour of a metal", "method": {"name": "r²SCAN", "program": "dft", "known_error": "In our tests on 21 metals, its reflectance near 633 nm missed the measured one by 4 percentage points in the median, but by 19 to 28 in copper, TiN and AuAl₂, and in an earlier test by 38 in VN."}, "notes": ["The spectrum is that of independent particles, without local fields or spin–orbit coupling. The free electrons' damping isn't calculated, but taken as 0.1 eV. The transitions between bands are smeared by 0.1 eV, and their lifetimes, which would smooth peaks and dips, are left out.", "A reflectance is a flat surface's at normal incidence, and the colour is that of its mirror reflection in daylight. They and ε are means over polarisations. The film is free-standing and has that mean ε, and the sunlight is AM1.5G. The sphere is far smaller than the wavelength, and a value for a range is a mean over photon energy.", "r²SCAN puts the filled d bands of Au too high, so any transitions from them begin too low, in a true metal by some tenths of an eV. r²SCAN misplaces the f levels of La, so the transitions from or to them are unreliable.", "The lowest plasmon is taken as the first energy at which ε₁ rises through zero with an ε₂ under 2, or under 5 if that zero is sharp."], "structure": {"cell": {"a": 9.741, "c": 14.162}, "sites": [["La", "6c", 0, 0, 0.3469], ["Au", "9d", 0.5, 0, 0.5], ["Au", "18f", 0.3186, 0, 0], ["Au", "18h", 0.1608, 0.8392, 0.4888], ["Sn", "6c", 0, 0, 0.1007]], "relaxed_in": "r²SCAN", "starting_structure": "a calculated one from the Alexandria database"}, "values": {"unscreened_plasma_energy_of_free_electrons_eV": 3.81, "least_unscreened_plasma_energy_over_polarisations_eV": 3.24, "polarisation_of_plasmon_and_onset": "along c", "lowest_plasmon_eV": null, "interband_onset_eV": null, "reflectance_percent": {"450 nm": 51, "550 nm": 50, "633 nm": 59, "650 nm": 60}, "permittivity_at_633_nm": {"ε1": -6.2, "ε2": 14}, "interband_ε2": {"0.5 eV": 121, "0.75 eV": 61, "1 eV": 38, "1.25 eV": 23, "1.5 eV": 17, "2 eV": 13, "3 eV": 11, "5 eV": 5.9}, "plasmonic_quality_−ε1/ε2_at_633_nm": 0.44, "colour_CIELAB": {"L*": 77, "a*": 4, "b*": 2, "C*": 5}, "sunlight_absorbed_by_an_opaque_piece_percent": 35, "daylight_through_a_10_nm_film_percent": 32, "width_of_hyperbolic_range_eV": 0.0, "absorption_of_a_small_sphere_in_water_um2_per_um3": {"400 to 700 nm": 20, "700 to 1350 nm": 5.0}, "mean_interband_ε2_from_800_to_2500_nm": 45}, "ground_state": {"method": "r²SCAN", "program": "dft", "energy_above_hull_meV_per_atom": 53, "magnetic_order": "none"}, "notes_on_the_results": {"notes": ["The free electrons' plasma energy is 3.81 eV (3.2 across c and 4.8 along c). The plasmon is given for light polarised along c, where the crystal conducts best. That polarisation's ε₁ first rises through zero at 6.53 eV, but with an ε₂ of 3.7 that is too damped to count as a plasmon. With such a loss a zero counts only if its width is under a fifth of its energy, and this one's width is 3.57 eV. That polarisation has no plasmon up to 22 eV.", "For light polarised along c, the ε₂ of the transitions between bands is already over 1 at 0.3 eV, the lowest energy that is looked at, so no onset is given.", "At 633 nm, depending on the polarisation, it reflects 58% across c and 61% along c, a contrast of 3 points.", "The absorption of a small sphere of it in water has no strong, clear peak between 0.5 and 5 eV, but rises to 84 μm² per μm³ by 5 eV. The sphere's plasmon needs ε₁ near −3.5 and a small ε₂.", "From 6.54 eV to 7.05 eV, ε₁ is negative for one polarisation and positive for another, and that is the widest of several such stretches. But to count as hyperbolic it has to be larger in size than ε₂ in both, and no such range is 0.05 eV wide. Within that stretch it comes nearest at 6.73 eV, where ε is −0.53 + 3.9i across c and 0.53 + 3.8i along c."]}, "run_times": {"this_property": ["r²SCAN single point with independent-particle optics (19 atoms, 175 k-points, 304 bands, k·p interpolation between the k-points): 81 s on 16 vCPUs (Intel Xeon)."]}}